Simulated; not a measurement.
{"formula": "Tl3OF", "space_group": "P2_1/m", "property": "Bader charges", "method": {"name": "r²SCAN+rVV10, with Bader's analysis of the density", "program": "our DFT code", "known_error": "In our tests on over 100 crystals, our DFT code's and VASP's mean charges of an element differed by 0.01 e in the median, and by about 0.3 e at most, in perchlorates, where our DFT code's match a calculation with all the electrons."}, "notes": ["Sites are numbered by element in the order of the structure's list, and are given only where an element's atoms differ by 0.05 e or more.", "A Bader charge is not an oxidation state: in a salt it's usually smaller, and in an alloy it also counts how the atoms share the space.", "Our own script averages the atoms' charges, and gives any maximum of the density on a bond between two like atoms of a non-metal or metalloid to those atoms.", "The values leave out spin–orbit coupling."], "caution": "The crystal's structure or ground state is in some doubt; see the notes after the results.", "values": {"mean_charges_e": {"Tl": 0.65, "O": -1.17, "F": -0.79}, "charges_of_unlike_sites_e": {"Tl1": 0.73, "Tl2": 0.6, "Tl3": 0.62}, "mean_basin_volumes_Å3": {"Tl": 30.6, "O": 14.9, "F": 14.8}}, "structure": {"cell": {"a": 7.379, "b": 3.574, "c": 9.649, "beta": 107.4}, "sites": [["Tl", "2e", 0.0135, 0.25, 0.3109], ["Tl", "2e", 0.2824, 0.25, 0.9833], ["Tl", "2e", 0.5109, 0.25, 0.3398], ["O", "2e", 0.6222, 0.25, 0.1483], ["F", "2e", 0.8393, 0.25, 0.4943]], "relaxed_in": "r²SCAN+rVV10", "starting_structure": "a calculated one from the Alexandria database"}, "ground_state": {"method": "r²SCAN+rVV10", "program": "our DFT code", "energy_above_hull_meV_per_atom": 103, "magnetic_order": "none"}, "notes_on_the_results": {"notes": ["The remaining notes are on the crystal's structure and ground state.", "At its size, the gap in r²SCAN+rVV10 is typically 20 to 40% too narrow, by our tests, and can be under half the real one."]}, "run_times": {"this_property": ["Our DFT code, r²SCAN+rVV10 single point with Bader charges (10 atoms, 160 k-points): 8 s on 16 vCPUs (Intel Xeon)."]}}